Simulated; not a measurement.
{"formula": "LaNi12B6", "space_group": "Cmc2_1", "property": "sound speeds, the Debye temperature, and rough estimates of the thermal conductivity", "method": {"name": "Christoffel's equation for sound, starting from the crystal as relaxed in PBE+D3", "program": "dft", "run_in": "PBE+D3", "by_quantity": ["Debye temperature, longitudinal speed of sound, transverse speed of sound: PBE+D3, from the elastic constants"], "in_general": "The elastic constants, from strained cells in the ground state's own method, give the speeds and the Debye temperature. Cahill's model gives the conductivity of a glass, and Slack's formula a rough one for the crystal, with no scattering calculated and the anharmonicity guessed from Poisson's ratio. In our test on 51 measured crystals, with r²SCAN's elastic constants, Slack's was typically off by a factor of 2.6, either way. The ground state's own program gives the stresses. Our own scripts fit the elastic constants to them, and apply the published formulas."}, "structure": {"cell": {"a": 9.521, "b": 7.34, "c": 10.969}, "sites": [["La", "4a", 0, 0.1679, -0.0002], ["Ni", "4a", 0, 0.2208, 0.4001], ["Ni", "4a", 0, 0.4323, 0.583], ["Ni", "8b", 0.1329, 0.0122, 0.2449], ["Ni", "8b", 0.1322, 0.3277, 0.7647], ["Ni", "8b", 0.1321, 0.3415, 0.2242], ["Ni", "8b", 0.1821, 0.1877, 0.5626], ["Ni", "8b", 0.1914, 0.465, 0.4323], ["B", "4a", 0, 0.1646, 0.6656], ["B", "4a", 0, 0.4854, 0.3397], ["B", "8b", 0.2063, 0.1926, 0.3779], ["B", "8b", 0.2145, 0.4613, 0.6141]], "relaxed_in": "PBE+D3", "starting_structure": "a measured one from the Crystallography Open Database"}, "values": {"longitudinal_sound_speed_of_a_polycrystal_in_km/s": 6.58, "shear_sound_speed_of_a_polycrystal_in_km/s": 3.59, "Debye_mean_of_the_sound_speeds_in_km/s": 3.99, "highest_sound_speed_in_any_direction_in_km/s": 6.82, "lowest_sound_speed_in_any_direction_in_km/s": 3.14, "acoustic_impedance_of_a_polycrystal_in_MRayl": 51.8, "Debye_temperature_from_the_elastic_constants_in_K": 550, "least_lattice_thermal_conductivity_at_300_K_by_Cahill's_model_in_W/(m_K)": 1.32, "lattice_thermal_conductivity_at_300_K_by_Slack's_formula_in_W/(m_K)": null}, "notes_on_the_results": {"notes": ["Sound, from the elastic constants by the DFT code's PBE+D3: in a polycrystal 6.58 km/s lengthwise and 3.59 in shear, from a bulk modulus of 205 GPa, a shear modulus of 101 GPa and a density of 7.87 g/cm³. Its acoustic impedance is 51.8 MRayl.", "The three waves' speeds in km/s are 6.76, 3.77 and 3.14 along a; 6.82, 3.68 and 3.14 along b; 6.42, 3.77 and 3.68 along c. Over all directions they range from 3.14 to 6.82.", "Debye temperature: 550 K, from a mean speed of 3.99 km/s, which is over the single crystal's directions and weights the slowest waves most.", "Cahill's model gives 1.32 W/(m K) at 300 K for the conductivity that its lattice would have as a glass, which is roughly the least that it could have.", "In PBE+D3 it is a metal, whose electrons carry and scatter heat, so Slack's estimate is left out."]}, "run_times": {"this_calculation": ["PBE+D3 relaxation in a fixed cell for the elastic constants, 6 runs (38 atoms, 600 k-points): from 19 min (5 steps) to 43 min (6 steps) on 16 vCPUs, summing to 2.7 h."]}}